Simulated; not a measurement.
{"property": "core-level binding energies and their shifts (XPS)", "surface": "amorphous SiO₂ with 4.1 F per nm²", "species": "Hf(MeCp)2Me(OMe) (methoxo(methyl)bis(methylcyclopentadienyl)hafnium), adsorbed whole. Its Hf is bonded to 1 F of the surface; its O is bonded to 1 Si of the surface.", "structure_from": "r²SCAN+rVV10 in our DFT code relaxed it, after a search with a learned potential. It's the lowest structure found in which the adsorbate stays whole, and its reactions, which may lead lower, weren't searched for. In that functional it lies at -0.87 eV from the clean slab and the free adsorbate.", "series": ["Core levels after adsorption of compounds of Hf on amorphous SiO₂ with 4.1 F per nm², changing the ligands", "Core levels after adsorption of Hf(MeCp)2Me(OMe) on amorphous SiO₂, changing how the surface is ended"], "slab": "The slab was cut from a glass that the learned potential PET-MAD-S 1.6 quenched from the melt, and that r²SCAN+rVV10 relaxed to zero stress. Its lower part is held, and the cut bonds there are capped with H or OH. That potential chose which silanols to condense, and annealed the top, and r²SCAN+rVV10 then chose among several forms. F took the place of every silanol's OH, and one Si bears two. Here its cell has 55 O, 29 Si, 26 H, 6 F, Hf and 14 C in all, on 1.45 nm², which makes 0.69 of the added species per nm². This is one patch of 1.5 nm² of one glass, whose sites differ from each other and from other patches'. It has strained small rings, and hollows about 5 Å deep. Its highest filled level lies at its back. The clean face is metastable, as a rearranged form of a slab of 95 atoms lies about 1.6 eV lower in r²SCAN+rVV10.", "definition": "A binding energy is the energy that takes one electron out of that atom's core shell, with the other electrons relaxed and the nuclei held, as in the main line of an X-ray photoelectron spectrum (XPS). It counts from the clean face's vacuum level, with the substrate's own lines held where they are on the clean face, as spectra are aligned in practice. A measured spectrum counts from the sample's Fermi level, and so lies several eV lower, so it's the distances between the lines here, the substrate's included, that compare with one. A shift is this line less the other, so that a positive one is a higher binding energy. Its initial-state part is the change in the depth of the shell's Kohn–Sham level without a hole, and its final-state part is the rest, which is negative where the hole is better screened. Satellites, multiplets and vibrations are left out.", "method": "Plane-wave PAW DFT in VASP 6.6.1, in r²SCAN, HSE06 and PBEsol, all on that one structure, with a cutoff of 450 eV, real-space projectors, Gaussian smearing of 0.05 eV, the Γ point, and the Coulomb kernel cut off across the vacuum. The PAW files are O, Si_GW, H, F, Hf_sv_GW and C. Each energy is the difference of two self-consistent total energies, with and without the hole (ΔSCF). The hole is spherical and has no spin, and the rest of the core is frozen. The runs have no spin. The electron leaves the slab. Our own classical correction turns the thin slab, with a hole in every cell, into a thick solid with one hole. It treats the hole as a charge in a layered dielectric (after Komsa and Pasquarello, Phys. Rev. Lett. 110, 095505, 2013), whose permittivity is the slab's own answer to a field in r²SCAN. With a hole the bands' fillings are held, with few or no empty bands, so VASP's warnings of too few bands and of their order are expected. The energy is minimised until a step gains under 3 meV, or for at most 16 steps (twice, if those still gain over 30), in PBEsol from the ground state's orbitals, and then in each other functional from the last one's. That aims at the state which grows out of the ground state, though where the hole pulls an empty level down, electrons can drift into it. Charges are Bader's, from critic2, and count the hole's own. They're only a rough guide to a shift, since a hole makes its atom's basin swell, and the border between two atoms of one element moves easily. So a species' gain of Bader electrons overstates what the hole draws from the slab, most of all where its atom is bonded to the surface. A bond here is a distance within about 0.4 Å of the sum of two covalent radii.", "scale": "The calculation gives only differences, so each functional is made to match one measured line of each element, which no shift depends on: Hf 4f7/2 at 14.2 eV from the Fermi level in hafnium (as given by the X-Ray Data Booklet), with HSE06 made to match r²SCAN on HfCl4 gas instead; O 1s at 539.9 eV in H2O gas (as given by Ozaki et al., 2016); C 1s at 290.84 eV in CH4 gas (as given by Wang and Chong, 2025); Si 2p3/2 at 107.1 eV in SiH4 gas (our estimate from the 107.3 eV that Ozaki et al., 2016 give for Si 2p, which we take for the doublet's centre); F 1s at 694.31 eV in HF gas (as given by Beach, 1985). ", "known_errors": "Our lab check was on OH, water and small molecules on oxides, half of them on TiO₂. r²SCAN missed 14 measured shifts between two lines of one element in one sample by 0.30 eV on average, or 11% of their mean size (HSE06 by 0.31 eV and PBEsol by 0.29 eV), and by 1.1 at most, and had the right sign in 14 of the 14 of 0.2 eV or more. It missed 4 distances between lines of unlike elements by 0.34 eV on average, or 0.16% (HSE06 by 0.26 eV and PBEsol by 0.53 eV), and by 0.5 at most. That met our own marks. It had no case like this one, with such a species on this sort of substrate, so these values' errors may be larger. A transition metal's own line in a compound is less sure: r²SCAN missed 6 measured shifts of Ti, Cr, Fe and Co between gases by 0.45 eV on average, or 18% (HSE06 by 0.30 eV). The scale of Hf is set in a metallic crystal, and carries over to other materials less well. On such scales r²SCAN's binding energies of gases were off from measurements by -0.1 to +0.1 eV for Sn, -1.2 to -0.3 eV for Ti, -1.1 to -0.3 eV for Cr, +0.3 to +0.4 eV for Fe and +0.2 to +0.9 eV for Co (at most 0.3%), and no other element was tested. A distance between such a line and another element's has that error too, and shifts between like compounds should be surer. On the molecules by which we chose the PAW files, r²SCAN's shifts differed on average from those of all-electron PySCF, whose whole core relaxes, by 0.04 eV for Hf (2%; 3 molecules; 0.25 eV in the final-state part alone), 0.03 eV for O (2%; 8 molecules; 0.05 eV in the final-state part alone), 0.05 eV for C (1%; 10 molecules; 0.03 eV in the final-state part alone), 0.18 eV for Si (7%; 6 molecules; 0.11 eV in the final-state part alone) and 0.03 eV for F (3%; 8 molecules; 0.01 eV in the final-state part alone). In tests on a few insulators and semiconductors, a line moved by 0.03 eV on average and 0.16 at most with the holes twice as far apart, at the same coverage (21 holes, in PBEsol); by 0.03 eV on average and 0.10 at most with a thicker slab (9 holes, in PBEsol); by 0.01 eV on average and 0.08 at most with a finer k-mesh (15 holes, in PBEsol); by 0.03 eV on average and 0.13 at most with a cutoff of 600 eV and exact projectors (9 holes, in r²SCAN). Between our thin slabs of one compound, the distance of the substrate's own lines from each other varies by up to about 0.4 eV (0.7 in SrTiO₃). No shift of a surface species from a free molecule was checked against measurements, and such a one also has the error of the face's vacuum level. The lines are for this coverage, and include the field of the species in the other cells. In three PBEsol tests outside metals, a quarter of the coverage moved a line by 0.14 to 0.37 eV, or 14 to 27% of the species' change to the vacuum level. A line also depends on its structure: bonds 0.02 Å shorter moved one molecule's Hf 4f by 0.22 eV.", "doubts_on_the_structure": ["It counts as whole, but has 1 Hf–O bond stretched by over 18%, and so has gone part of the way to a reaction."], "substrate": {"about": "Its own lines are of a hole on one atom near the clean slab's middle, which is only 5 Å under its outermost atoms, moved by their initial-state shifts to the mean of that element's atoms there.", "binding_energy_eV": {"Si 2p3/2": {"r²SCAN": 109.51, "HSE06": 109.57, "PBEsol": 109.25}, "O 1s": {"r²SCAN": 538.8, "HSE06": 538.8, "PBEsol": 538.77}}, "standard_deviation_of_those_atoms'_levels_in_r²SCAN_eV": {"Si": 0.17, "O": 0.17}, "electronic_permittivity_in_the_slab's_middle_in_r²SCAN": 2.3, "change_of_the_vacuum_level_from_the_clean_face's_in_r²SCAN_eV": -0.95}, "lines": [{"line": "Hf 4f7/2", "atom": "Hf1", "which_is": "Hf in Hf(MeCp)2Me(OMe), bonded to 11 C and O, and to F of the surface", "atoms_like_it_with_itself": 1, "bond_lengths_ang": {"C": "2.27 to 2.59", "O": [2.34], "surface F": [2.2]}, "height_over_the_clean_face's_outermost_heavy_atom_ang": 1.9, "binding_energy_eV": {"r²SCAN": 21.82, "HSE06": 21.71, "PBEsol": 21.56}, "shifts": [{"from": "free Hf(MeCp)2Me(OMe)'s Hf bonded to O and 11 C", "eV": {"r²SCAN": 0.99, "HSE06": 1.02, "PBEsol": 0.94}, "initial-state_part_in_r²SCAN_eV": 1.62, "final-state_part_in_r²SCAN_eV": -0.63}], "in_r²SCAN": {"bader_charge_without_and_with_the_hole_e": [2.2, 2.09], "species'_gain_of_bader_electrons_with_the_hole": 0.1, "correction_for_the_hole's_images_already_included_eV": 2.55}}, {"line": "O 1s", "atom": "O2", "which_is": "O in Hf(MeCp)2Me(OMe), bonded to C and Hf, and to Si of the surface", "atoms_like_it_with_itself": 1, "bond_lengths_ang": {"C": [1.43], "Hf": [2.34], "surface Si": [1.71]}, "height_over_the_clean_face's_outermost_heavy_atom_ang": -0.2, "binding_energy_eV": {"r²SCAN": 538.62, "HSE06": 538.6, "PBEsol": 538.66}, "shifts": [{"from": "the substrate's own line", "eV": {"r²SCAN": -0.18, "HSE06": -0.2, "PBEsol": -0.11}, "initial-state_part_in_r²SCAN_eV": 0.29, "final-state_part_in_r²SCAN_eV": -0.47}, {"from": "free Hf(MeCp)2Me(OMe)'s O bonded to C and Hf", "eV": {"r²SCAN": 2.18, "HSE06": 2.26, "PBEsol": 2.04}, "initial-state_part_in_r²SCAN_eV": 2.5, "final-state_part_in_r²SCAN_eV": -0.32}], "in_r²SCAN": {"bader_charge_without_and_with_the_hole_e": [-1.36, -0.79], "species'_gain_of_bader_electrons_with_the_hole": 0.14, "correction_for_the_hole's_images_already_included_eV": 2.41}}, {"line": "C 1s", "atom": "C3", "which_is": "C in Hf(MeCp)2Me(OMe), bonded to 3 H and O", "atoms_like_it_with_itself": 1, "bond_lengths_ang": {"H": [1.08, 1.09, 1.09], "O": [1.43]}, "height_over_the_clean_face's_outermost_heavy_atom_ang": -0.4, "binding_energy_eV": {"r²SCAN": 292.22, "HSE06": 292.27, "PBEsol": 292.09}, "shifts": [{"from": "free Hf(MeCp)2Me(OMe)'s C bonded to 3 H and O", "eV": {"r²SCAN": 0.49, "HSE06": 0.56, "PBEsol": 0.38}, "initial-state_part_in_r²SCAN_eV": 1.26, "final-state_part_in_r²SCAN_eV": -0.77}], "in_r²SCAN": {"bader_charge_without_and_with_the_hole_e": [0.46, -0.58], "species'_gain_of_bader_electrons_with_the_hole": 0.1, "correction_for_the_hole's_images_already_included_eV": 2.4}}, {"line": "C 1s", "atom": "C4", "which_is": "C in Hf(MeCp)2Me(OMe), bonded to 3 C and Hf", "atoms_like_it_with_itself": 2, "bond_lengths_ang": {"C": [1.41, 1.42, 1.49], "Hf": [2.57]}, "height_over_the_clean_face's_outermost_heavy_atom_ang": 2.5, "binding_energy_eV": {"r²SCAN": 290.55, "HSE06": 290.64, "PBEsol": 290.62}, "shifts": [{"from": "free Hf(MeCp)2Me(OMe)'s C bonded to 3 C and Hf", "eV": {"r²SCAN": 0.55, "HSE06": 0.55, "PBEsol": 0.5}, "initial-state_part_in_r²SCAN_eV": 1.09, "final-state_part_in_r²SCAN_eV": -0.54}], "in_r²SCAN": {"bader_charge_without_and_with_the_hole_e": [0.01, -1.25], "species'_gain_of_bader_electrons_with_the_hole": 0.06, "range_of_the_like_atoms'_initial-state_shifts_from_this_one_eV": [0.0, 0.16], "correction_for_the_hole's_images_already_included_eV": 2.57}}, {"line": "C 1s", "atom": "C5", "which_is": "C in Hf(MeCp)2Me(OMe), bonded to H, 2 C and Hf", "atoms_like_it_with_itself": 8, "bond_lengths_ang": {"H": [1.08], "C": [1.41, 1.42], "Hf": [2.47]}, "height_over_the_clean_face's_outermost_heavy_atom_ang": 2.6, "binding_energy_eV": {"r²SCAN": 290.39, "HSE06": 290.48, "PBEsol": 290.44}, "shifts": [{"from": "free Hf(MeCp)2Me(OMe)'s C bonded to H, 2 C and Hf (the mean of 8 such atoms, at 289.80 eV in r²SCAN, which lie from 289.61 to 289.94)", "eV": {"r²SCAN": 0.59, "HSE06": 0.6, "PBEsol": 0.54}, "initial-state_part_in_r²SCAN_eV": 1.11, "final-state_part_in_r²SCAN_eV": -0.52}], "in_r²SCAN": {"bader_charge_without_and_with_the_hole_e": [-0.16, -1.29], "species'_gain_of_bader_electrons_with_the_hole": 0.06, "range_of_the_like_atoms'_initial-state_shifts_from_this_one_eV": [-0.2, 0.07], "correction_for_the_hole's_images_already_included_eV": 2.58}}, {"line": "C 1s", "atom": "C6", "which_is": "C in Hf(MeCp)2Me(OMe), bonded to 3 H and Hf", "atoms_like_it_with_itself": 1, "bond_lengths_ang": {"H": [1.09, 1.09, 1.09], "Hf": [2.27]}, "height_over_the_clean_face's_outermost_heavy_atom_ang": 2.4, "binding_energy_eV": {"r²SCAN": 288.52, "HSE06": 288.57, "PBEsol": 288.61}, "shifts": [{"from": "free Hf(MeCp)2Me(OMe)'s C bonded to 3 H and Hf", "eV": {"r²SCAN": 0.34, "HSE06": 0.35, "PBEsol": 0.3}, "initial-state_part_in_r²SCAN_eV": 0.94, "final-state_part_in_r²SCAN_eV": -0.6}], "in_r²SCAN": {"bader_charge_without_and_with_the_hole_e": [-0.31, -1.2], "species'_gain_of_bader_electrons_with_the_hole": 0.06, "correction_for_the_hole's_images_already_included_eV": 2.56}}, {"line": "C 1s", "atom": "C7", "which_is": "C in Hf(MeCp)2Me(OMe), bonded to 3 H and C", "atoms_like_it_with_itself": 2, "bond_lengths_ang": {"H": [1.09, 1.09, 1.09], "C": [1.49]}, "height_over_the_clean_face's_outermost_heavy_atom_ang": 2.1, "binding_energy_eV": {"r²SCAN": 290.73, "HSE06": 290.75, "PBEsol": 290.67}, "shifts": [{"from": "free Hf(MeCp)2Me(OMe)'s C bonded to 3 H and C", "eV": {"r²SCAN": 0.23, "HSE06": 0.25, "PBEsol": 0.17}, "initial-state_part_in_r²SCAN_eV": 0.82, "final-state_part_in_r²SCAN_eV": -0.59}], "in_r²SCAN": {"bader_charge_without_and_with_the_hole_e": [0.04, -1.11], "species'_gain_of_bader_electrons_with_the_hole": 0.05, "range_of_the_like_atoms'_initial-state_shifts_from_this_one_eV": [0.0, 0.2], "correction_for_the_hole's_images_already_included_eV": 2.54}}, {"line": "Si 2p3/2", "atom": "Si8", "which_is": "surface Si bonded to 3 O and F, and to O of the species", "atoms_like_it_with_itself": 1, "bond_lengths_ang": {"O": [1.66, 1.68, 1.68], "F": [1.77], "species O": [1.71]}, "height_over_the_clean_face's_outermost_heavy_atom_ang": -1.3, "binding_energy_eV": {"r²SCAN": 109.36, "HSE06": 109.41, "PBEsol": 109.05}, "shifts": [{"from": "the substrate's own line", "eV": {"r²SCAN": -0.15, "HSE06": -0.16, "PBEsol": -0.2}, "initial-state_part_in_r²SCAN_eV": 0.15, "final-state_part_in_r²SCAN_eV": -0.3}], "in_r²SCAN": {"bader_charge_without_and_with_the_hole_e": [3.26, 3.48], "correction_for_the_hole's_images_already_included_eV": 2.35}}, {"line": "F 1s", "atom": "F9", "which_is": "surface F bonded to Si, and to Hf of the species", "atoms_like_it_with_itself": 1, "bond_lengths_ang": {"Si": [1.77], "species Hf": [2.2]}, "height_over_the_clean_face's_outermost_heavy_atom_ang": 0.1, "binding_energy_eV": {"r²SCAN": 691.54, "HSE06": 691.44, "PBEsol": 691.51}, "in_r²SCAN": {"bader_charge_without_and_with_the_hole_e": [-0.82, -0.04], "correction_for_the_hole's_images_already_included_eV": 2.43}}], "agreement_of_the_functionals": {"shifts_whose_sign_they_agree_on": 9, "shifts_whose_sign_they_disagree_on": 0, "their_mean_span": "0.09 eV, or 15% of the shifts' mean size"}, "clean_face's_top_atoms'_binding_energies_in_r²SCAN_eV": ["F bonded to Si, 0.2 Å deep: 693.22", "Si bonded to F and 3 O, 1.6 Å deep: 109.78", "O bonded to 2 Si, 2.7 Å deep: 538.83", "Si bonded to 2 F and 2 O, 1.5 Å deep: 110.30", "Si bonded to 4 O, 2.1 Å deep: 109.64"], "structure": {"about": "In Å, with z along the outward normal. The atoms with lines are numbered, and the rest of the species and the slab's nearest atoms follow.", "cell_ang": [[12.048, 0.0, 0.0], [-0.184, 12.041, 0.0], [0.0, 0.0, 25.0]], "atoms": ["Hf1 0.00 0.00 0.00", "O2 0.38 0.97 -2.09", "C3 0.97 2.27 -2.30", "C4 -2.22 1.11 0.66", "C5 -0.28 2.33 0.75", "C6 -1.22 -1.83 0.56", "C7 -3.55 0.56 0.24", "Si8 -0.73 0.31 -3.21", "F9 -1.07 -0.70 -1.79", "C 2.37 0.35 0.77", "C 2.53 -0.24 -0.50", "C 3.30 0.33 -1.65", "C 1.95 -1.53 -0.45", "C 1.53 -1.77 0.88", "C 1.77 -0.60 1.63", "H 2.71 1.34 1.04", "H 2.79 0.16 -2.60", "H 4.27 -0.16 -1.70", "H 3.48 1.40 -1.54", "H 1.88 -2.23 -1.26", "H 1.08 -2.68 1.25", "H 1.55 -0.47 2.68", "C -1.44 2.07 -0.01", "C -1.53 0.77 1.85", "C -0.35 1.54 1.92", "H -1.69 2.53 -0.96", "H -3.92 -0.15 0.98", "H -3.48 0.03 -0.71", "H -4.28 1.36 0.14", "H -1.86 0.05 2.58", "H 0.37 1.54 2.73", "H 0.49 3.06 0.52", "H -2.27 -1.67 0.30", "H -0.87 -2.67 -0.05", "H -1.18 -2.15 1.61", "H 1.65 2.25 -3.15", "H 1.53 2.53 -1.40", "H 0.19 3.00 -2.47", "O -2.25 0.96 -3.05", "O -0.31 1.34 -4.47", "O -0.29 -1.11 -3.99", "F -11.10 -6.87 -2.00", "F -1.80 4.02 -3.23", "F -3.87 2.72 -1.97", "O -6.15 -1.60 -2.99", "O -8.43 -2.83 -3.05", "O -10.69 -4.41 -2.58", "O -7.94 -0.73 -4.69", "O -4.82 0.62 -3.10", "Si -9.57 -3.82 -3.61", "F -3.57 -1.68 -3.06", "Si -7.34 -2.06 -3.98", "Si -3.64 1.73 -3.18", "O 3.18 1.63 -5.69", "Si 0.70 -1.68 -5.12", "O 2.82 4.27 -5.26", "Si -0.48 1.94 -5.93", "Si 3.17 0.00 -5.79", "O 1.66 -0.47 -5.57", "O 0.83 2.85 -6.25", "Si 2.44 2.99 -6.22", "Si -4.83 -0.91 -3.58"]}, "run_times": ["the ground state of a slab in VASP, in PBEsol and then r²SCAN and then HSE06, with its answer to a field (131 atoms): 1,196 s on 16 vCPUs (Intel Xeon).", "a core hole of a slab in VASP, in PBEsol and then r²SCAN and then HSE06, 9 runs (131 atoms): 816 to 1,143 s each on 16 vCPUs (AMD EPYC, Intel Xeon)."]}